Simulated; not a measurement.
{"formula": "TlCeF5", "space_group": "Immm", "property": "orbital make-up of the electronic states", "method": {"name": "r²SCAN, with Löwdin's projections of the states", "program": "our DFT code", "known_error": "In our tests on 61 crystals, our DFT code and VASP agreed within 0.05 eV on a centre and 1 point on a share nine times in ten, but another choice of orbitals often changes a share by 10 to 60% of itself, and typically moves a centre by 0.1 eV, or by 0.3 for an early metal's d and 0.7 for a metal's p."}, "notes": ["Our DFT code projects the states on free atoms' orbitals, made orthogonal by Löwdin's method, and our own script averages over energy, so counts and shares are approximate.", "A shell's centre is the mean energy of the middle 80% of its filled states, over all its element's atoms, and its marks are the means around their 10% and 90% points. Its count includes its share of the bonds, so a formally empty shell has one too.", "What a shell has below the lowest energy that is counted, as in the 2s bands of N, O and F, is left out, so its count can be short.", "Energies are from the valence-band top, and states are counted down to −12 eV, or −17 for Tl 6s. A shell may have gaps between its marks, so its centre is a mean and needn't be a level. Weight in a distant band can pull a mark far out, and the centre too.", "The shares of the highest filled and the lowest empty state are means over any states that are degenerate with them. Those within 0.3 eV can differ, since a flatter band nearby can outweigh that state.", "The rest of the states lies in shells that aren't named, such as most elements' outer s, or in no orbital, as between the atoms. Most metals' empty p shells aren't projected on, so their neighbours' counts and shares take in part of that weight.", "The d shell of Ce is wide enough to take in part of the neighbours' states, so its weight in the filled states can be too high.", "These states are calculated without spin–orbit coupling, which would split Ce 4f and Tl 6p.", "The remaining notes are on the crystal's structure and ground state.", "Without spin–orbit coupling, the gap in r²SCAN of a halide of Tl or Pb is typically about 10% too narrow."], "caution": "The crystal's structure or ground state is in some doubt; see the notes after the results.", "structure": {"cell": {"a": 4.556, "b": 7.709, "c": 9.6}, "sites": [["Tl", "2a", 0, 0, 0], ["Ce", "2c", 0.5, 0.5, 0], ["F", "2d", 0.5, 0, 0.5], ["F", "4h", 0, 0.2777, 0.5], ["F", "4i", 0, 0, 0.2808]], "relaxed_in": "r²SCAN", "starting_structure": "a calculated one from the Alexandria database"}, "values": {"filled_shells": {"Tl 6s": {"electrons_per_atom": 1.9, "centre_eV": -1.45, "lower_mark_eV": -4.1, "upper_mark_eV": -0.1}, "Tl 6p": {"electrons_per_atom": 0.3, "centre_eV": -2.86, "lower_mark_eV": -3.9, "upper_mark_eV": -2.0}, "Ce 5d": {"electrons_per_atom": 1.2, "centre_eV": -3.39, "lower_mark_eV": -4.3, "upper_mark_eV": -2.6}, "Ce 4f": {"electrons_per_atom": 0.8, "centre_eV": -2.31, "lower_mark_eV": -3.2, "upper_mark_eV": -0.7}, "F 2p": {"electrons_per_atom": 5.4, "centre_eV": -2.64, "lower_mark_eV": -3.8, "upper_mark_eV": -1.8}}, "shares_within_0.3_eV_of_the_valence_band_top_percent": {"Tl 6s": 58, "F 2p": 33, "Ce 4f": 6, "Ce 5d": 1, "the rest": 3}, "shares_within_0.3_eV_of_the_conduction_band_bottom_percent": {"Ce 4f": 97, "F 2p": 2}, "shares_of_the_highest_filled_state_percent": {"Tl 6s": 56, "F 2p": 33, "Ce 4f": 9, "the rest": 2}, "shares_of_the_lowest_empty_state_percent": {"Ce 4f": 100}}, "ground_state": {"method": "r²SCAN", "program": "our DFT code", "energy_above_hull_meV_per_atom": 101, "magnetic_order": "none"}, "notes_on_the_results": {"notes": ["The remaining notes are on the crystal's structure and ground state.", "The crystal lies 101 meV per atom above another structure of this formula, one from the Materials Project in space group P2_1/c."]}, "run_times": {"this_property": ["Our DFT code, r²SCAN single point with density of states (7 atoms, 7×7×7 k-mesh, 14×14×14 k-mesh for the density of states): 13 s on 16 vCPUs (AMD EPYC)."]}}